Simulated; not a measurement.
{"formula": "KNO3", "space_group": "Pnma", "property": "Seebeck coefficient against doping and temperature", "of": {"carriers": "electrons"}, "method": {"name": "Boltzmann equation at a constant relaxation time, on HSE06's bands with spin–orbit coupling, as our own script fitted them to its levels and r²SCAN's", "program": "The DFT code and BoltzTraP2 26.3.1", "known_error": "In our only tests with gaps over 1 eV in r²SCAN, on three oxides and TiCoSb, whose gaps reach 2.2 eV, it fell short of all 14 measured coefficients, typically by a third. Our checks add no k-points between the lines that a note describes, so a value can occasionally be off by several times what they show, above all where many bands cross near an edge, as in a supercell."}, "notes": ["Each mass is that of one parabolic band with as many electrons and the same conductivity or Seebeck coefficient.", "The values without an axis are for grains of all orientations side by side.", "While one sign of carrier conducts, the coefficient depends on how the relaxation time changes with energy, and not on its length. The second set of values has scattering in proportion to the density of states, which in doped crystals missed measurements by more, nearly always falling short, and sometimes had the wrong sign.", "The highest power factor is sought among the dopings of 10¹⁷ to 10²¹ per cm³ that give the coefficient the carriers' own sign, and leave the Fermi level within 0.5 eV of the gap.", "Doping only moves the Fermi level in the static crystal's bands, which is crude at 10²¹ per cm³. Phonon drag and polarons are left out, and whether the crystal can be so doped or so heated isn't calculated.", "The remaining notes are on the crystal's structure and ground state.", "The gap in r²SCAN is typically 20 to 30% too narrow, by our tests."], "values": {"net_doping_per_cm3": [1e+18, 1e+19, 1e+20, 1e+21], "seebeck_coefficient_microvolt_per_K": {"300 K": [-578, -381, -193, -61], "600 K": [-673, -475, -280, -114], "900 K": [-729, -530, -334, -153]}, "seebeck_coefficient_with_scattering_by_density_of_states_microvolt_per_K": {"300 K": [-528, -331, -146, -21], "600 K": [-612, -414, -220, -53], "900 K": [-664, -466, -269, -88]}, "seebeck_coefficient_by_axis_microvolt_per_K": {"a": {"300 K": [-583, -386, -198, -70], "600 K": [-689, -492, -298, -138], "900 K": [-757, -559, -363, -185]}, "b": {"300 K": [-577, -379, -191, -57], "600 K": [-666, -468, -273, -102], "900 K": [-715, -517, -320, -134]}, "c": {"300 K": [-574, -377, -188, null], "600 K": [-659, -461, -266, null], "900 K": [-701, -503, -305, -113]}}, "conductivity_over_relaxation_time_1e18_per_ohm_m_s": {"300 K": [0.014, 0.14, 1.3, 11], "600 K": [0.012, 0.12, 1.2, 9.9], "900 K": [0.01, 0.1, 0.98, 8.5]}, "conductivity_over_relaxation_time_by_axis_1e18_per_ohm_m_s": {"a": {"300 K": [0.014, 0.14, 1.4, 13], "600 K": [0.013, 0.13, 1.3, 12], "900 K": [0.012, 0.12, 1.2, 12]}, "b": {"300 K": [0.014, 0.14, 1.4, 11], "600 K": [0.012, 0.12, 1.2, 9.5], "900 K": [0.0097, 0.096, 0.94, 7.7]}, "c": {"300 K": [0.013, 0.13, 1.2, null], "600 K": [0.01, 0.1, 1.0, null], "900 K": [0.0079, 0.079, 0.77, 5.9]}}, "fermi_level_above_the_conduction_band_bottom_eV": {"300 K": [-0.11, -0.05, 0.02, 0.16], "600 K": [-0.28, -0.16, -0.03, 0.14], "900 K": [-0.48, -0.3, -0.11, 0.1]}, "conductivity_mass_in_electron_masses": {"300 K": [2.1, 2.1, 2.1, 2.5], "600 K": [2.4, 2.4, 2.4, 2.8], "900 K": [2.8, 2.8, 2.9, 3.3]}, "seebeck_mass_in_electron_masses": {"300 K": [1.9, 1.9, 1.9, 2.1], "600 K": [2.0, 2.0, 2.0, 2.1], "900 K": [2.1, 2.1, 2.1, 2.1]}, "highest_power_factor_over_relaxation_time_1e10_W_per_m_K2_s": {"300 K": 5.4, "600 K": 14, "900 K": 20}, "doping_at_that_power_factor_per_cm3": {"300 K": 2e+20, "600 K": 6e+20, "900 K": 8e+20}, "seebeck_coefficient_at_that_power_factor_microvolt_per_K": {"300 K": -138, "600 K": -150, "900 K": -166}, "gap_of_these_bands_eV": 4.99}, "structure": {"cell": {"a": 6.226, "b": 5.421, "c": 9.198}, "sites": [["K", "4c", 0.2457, 0.25, 0.0836], ["N", "4c", 0.0915, 0.25, 0.7462], ["O", "4c", 0.095, 0.25, 0.6099], ["O", "8d", 0.0917, 0.0496, 0.8144]], "relaxed_in": "r²SCAN", "starting_structure": "a measured one from the Crystallography Open Database"}, "ground_state": {"method": "r²SCAN", "program": "dft", "energy_above_hull_meV_per_atom": 0, "magnetic_order": "none"}, "notes_on_the_results": {"notes": ["The bands are r²SCAN's, corrected by a fit to HSE06's own levels at 38 k-points. Near the edges the fit misses a point that is left out of it by about 3 meV, on average.", "The bands have a gap of 4.99 eV, against a gap of 3.51 eV in r²SCAN with spin–orbit coupling.", "Within 0.3 eV of their bottom, the conduction bands have minima at Γ (one valley).", "The sums count the calculated bands' states within 1.2 eV of the band edges, with BoltzTraP2's limit on the Fermi function's argument (fd._FD_XMAX) set to 60. For the second set, our script finds the mean squared velocity at each energy in bins of 0.005 meV, on up to eight randomly shifted k-meshes.", "BoltzTraP2 interpolated the bands from 203 k-points that symmetry leaves distinct, and misses further points near the edges by about 1 meV. The crystal's lattice planes lie up to 9.2 Å apart, so each k-point near a band edge was put on a line of 12 across the zone, at right angles to those planes. As a check, the sums were repeated with lines of half as many, and with a Fourier series that is smoother from one line to the next, each time with other random shifts. That changes the given tables of Seebeck coefficients and conductivities by 5% or less, with a coefficient's size taken as at least 86 μV/K and at most 500. Any that it changes by over 5%, or doesn't give, is null, as is an axis's coefficient wherever its conductivity is. So is any mass or power factor that rests on one, or itself changes by over 10%, or whose best doping isn't settled."]}, "run_times": {"this_property": ["r²SCAN+SOC single point with band energies, 3 runs (20 atoms, 36 k-points): from 15 s (bands at 8 k-points) to 46 s (bands at 62 k-points) on 16 vCPUs (Intel Xeon), summing to 85 s.", "Gaussian-process model of a hybrid's correction to the bands, 3 runs: 1 s each on 4 vCPUs (Intel Xeon), summing to 3 s.", "HSE06+SOC single point with band energies, 2 runs (20 atoms, 18 k-points, light settings): 67 s (bands at 12 k-points) and 2.6 min (bands at 18 k-points) on 16 vCPUs (AMD EPYC).", "r²SCAN+SOC single point with band energies, 2 runs (20 atoms, 36 k-points): 23 s (bands at 70 k-points) and 49 s (bands at 71 k-points) on 16 vCPUs (Intel Xeon).", "BoltzTraP2, band interpolation and Boltzmann transport, 3 runs (20 atoms, 10 bands): from 15 s (109 irreducible k-points) to 19 s (203 irreducible k-points) on 4 vCPUs (AMD EPYC), summing to 52 s.", "BoltzTraP2, band interpolation and search for valleys (20 atoms, 10 bands, 68 irreducible k-points): 3 s on 4 vCPUs (AMD EPYC).", "Together these used 1.7 vCPU-hours."]}}